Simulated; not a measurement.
{"formula": "PbS", "space_group": "Fm-3m", "property": "the elastic constants, and the bulk, shear and Young's moduli", "method": {"name": "small strains, starting from the crystal as relaxed in revPBE+D3", "program": "our DFT code", "run_in": "revPBE+D3", "as_run": ["Our DFT code strained the relaxed crystal, in revPBE+D3."], "in_general": "The cell is strained slightly along each independent direction, its atoms are relaxed, and the elastic constants are read from the stresses, in the ground state's own method and magnetic order. The moduli are Hill's means for a dense polycrystal at 0 K. They say how a perfect crystal gives at first, and nothing of when it yields or breaks. Our DFT code, VASP or ABINIT gives the forces and stresses, and our own scripts fit the constants to them. Outside our DFT code they also relax the atoms, and they correct VASP's stress for its cutoff."}, "notes": ["Our DFT code strained the relaxed crystal, in revPBE+D3."], "caution": "Some of these results are doubtful; see the notes after them.", "values": {"bulk_modulus_in_GPa": 57, "shear_modulus_in_GPa": 32, "Young's_modulus_in_GPa": 81}, "structure": {"cell": {"a": 5.916}, "sites": [["Pb", "4a", 0, 0, 0], ["S", "4b", 0.5, 0.5, 0.5]], "relaxed_in": "revPBE+D3", "starting_structure": "a measured one from the Crystallography Open Database"}, "notes_on_the_results": {"notes": ["Elastic constants in GPa (atoms relaxed under strains of about 1%): C₁₁ = 149, C₁₂ = 11.0, C₄₄ = 18.1.", "A polycrystal, by Hill's mean: bulk modulus 57.1 GPa, shear modulus 32.1 GPa, Young's modulus 81.1 GPa, Poisson's ratio 0.26. The crystal is so anisotropic that the mean is only a rough guide, since Reuss's and Voigt's bounds put the shear modulus between 25.7 and 38.5 GPa."]}, "run_times": {"this_calculation": ["Our DFT code, revPBE+D3 relaxation in a fixed cell for the elastic constants, 2 runs (2 atoms, 1,024 k-points, 1 step): 2 s each on 4 vCPUs (Intel Xeon)."]}}